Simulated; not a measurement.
{"film": "amorphous Zn₂SiO₄", "guest": "Os", "method": "Plane-wave PAW DFT in our DFT code, at Γ, in fixed periodic cells with one added atom of the guest. Many starts were proposed by a learned potential, and r²SCAN found every structure here, with a cutoff of 330 eV, coarse grids and a held total spin. Energies are single points at those structures, with a free spin and the program's search for lower electronic states, in r²SCAN, r²SCAN+rVV10 and PBEsol at 570 eV, and in HSE06 and DD-PBE0 at 510 eV. (The cutoffs are smooth, and the program's warnings quote their upper ends, 10% higher.) Another method may prefer another site, spin or path than r²SCAN's. DD-PBE0 is PBE0 with 1/ε∞ of exact exchange, here 0.32. A full shell with a wide gap was tested for a magnetic state only in r²SCAN. There is no spin–orbit coupling, and no thermal or zero-point term. A cell's highest filled and lowest empty Kohn–Sham levels are given where they lie at the guest, shifted for its images, which can put them outside the gap.", "cells": "The film is modelled by 5 periodic cells, with no surface, which were chosen from 8 for a low energy and a wide gap. They were quenched from the melt, with springs to keep hot anions from pairing: 5 by the learned potential NEP89, under 1 GPa, at a median of about 8 K/ps. The learned potential PET-MAD-S 1.6 then annealed each briefly and kept whichever of 320 or more local disturbances lowered it, and r²SCAN+rVV10 relaxed it to zero stress. This record uses 2 of them.", "check_against_measurements": "We found no measured energy of solution or charge level to check these against. Ten ions' bonds in silica, two silicate glasses and As₂Se₃ were a mean of 3.7% from those in X-ray absorption, and mostly too long, which missed our mark of 3%. The measured ions have compensating charges nearby, which these lack, and six are in a glass of another composition.", "known_errors": "Cells scatter by a median 0.14 eV, and in 10 trials another seed's first search moved the stablest energy by a mean of 0.15 eV (each about 6% of a typical one), and at worst by 0.65 eV. In cells four times as large, 9 energies at charge +1 moved by a mean of 0.02 eV (about 1%), 16 at +2 by 0.10 eV (2%), and 10 at higher charges by 0.25 eV (5%), and at worst by 0.53 eV. About a tenth of charged sites have a potential that is centred away from the guest, and can be further off. VASP's r²SCAN, at the same structures, differed from 21 energies of solution by a mean of 0.04 eV (1.5%). A search twice as hard found a site over 0.1 eV lower for 16 of 81 charges, and ended that much higher for 3. Real films have rarer and deeper sites, and other defects, than a few small cells do, and their density may differ.", "film_alone": {"atoms_in_a_cell": {"O": 64, "Si": 16, "Zn": 32}, "density_g_per_cm3": 4.56, "r²SCAN_permittivity_at_Γ_as_a_median_of_three_cells": {"static": 9.92, "optical": 3.15}, "gap_at_Γ_eV": {"r²SCAN": 2.85, "r²SCAN+rVV10": 2.79, "PBEsol": 2.27, "HSE06": 4.15, "DD-PBE0": 5.62}}, "definitions": "An energy of solution is that of moving one atom from its own crystal (hcp Os, relaxed in each semilocal method on a dense mesh), or from the vacuum, to the lowest site found in a cell. Any electrons go to or from the middle of that method's gap. A real contact sets another Fermi level, and each eV higher adds the charge × 1 eV, so a negative energy needn't mean that the metal dissolves. A charge is the whole cell's, and needn't be the guest's oxidation state. Its images are corrected by Kumagai and Oba's scheme. Charges from −1 to +4 were tried. A learned potential relaxed over 100 starts in a cell, in its voids and its bonds, and at each charge r²SCAN relaxed the lowest few and some others. In cell 1 r²SCAN also started from low sites found there for Zn, Ni and Ru. In cell 2 r²SCAN also started from low sites found there for Pt, W and Ir. The guest replaces no atom, so a slow reaction with the film could end lower. A charge has values only if r²SCAN leaves no loose electron, hole or spin in the film in at least half of the cells, though the film's own bonds may take up or give a pair of electrons. A level under 0 or over the gap lies in a band. Two of the film's atoms count as bonded up to 0.33 Å over their covalent radii's sum, unless both are Si, Ge, B or P and they share two or more N, O or C neighbours. A bond is listed as broken or made only if their distance also changes by over 0.5 Å, and a metal's contacts with metals, Si or Ge aren't listed.", "stablest_charge_at_mid-gap": {"r²SCAN": "+2", "r²SCAN+rVV10": "+2", "PBEsol": "+2", "HSE06": "+3", "DD-PBE0": "+3"}, "its_mean_energy_of_solution_eV": {"from_its_crystal": {"r²SCAN": 2.46, "r²SCAN+rVV10": 2.36, "PBEsol": 2.47}, "from_the_free_atom": {"r²SCAN": -5.63, "r²SCAN+rVV10": -6.21, "PBEsol": -6.99, "HSE06": -5.59, "DD-PBE0": -5.87}}, "references'_moments_μB": {"the_free_atom": 4.0}, "mean_charge_levels_over_the_valence_edge_eV": {"r²SCAN": {"+4/+3": 0.52, "+3/+2": 1.23, "+2/+1": 2.22, "+1/0": 2.41, "0/−1": 2.6}, "r²SCAN+rVV10": {"+4/+3": 0.51, "+3/+2": 1.23, "+2/+1": 2.23, "+1/0": 2.37, "0/−1": 2.59}, "PBEsol": {"+4/+3": 0.47, "+3/+2": 0.91, "+2/+1": 1.91, "+1/0": 2.05, "0/−1": 2.36}, "HSE06": {"+4/+3": 1.48, "+3/+2": 2.08, "+2/+1": 3.15, "+1/−1": 3.58}, "DD-PBE0": {"+4/+3": 2.23, "+3/+2": 2.93, "+2/+1": 4.04, "+1/−1": 4.48}}, "methods_agree_on": {"the_stablest_charge": false, "the_sign_from_its_crystal": true, "the_sign_from_the_free_atom": true}, "by_charge": {"−1": {"mean_from_its_crystal_eV": {"r²SCAN": 5.42, "r²SCAN+rVV10": 5.37, "PBEsol": 5.38}, "mean_from_the_free_atom_eV": {"r²SCAN": -2.67, "r²SCAN+rVV10": -3.2, "PBEsol": -4.08, "HSE06": -1.5, "DD-PBE0": -1.17}, "r²SCAN_lowest_sites": {"cell 1": {"from_its_crystal_eV": 5.2, "charge_correction_in_that_eV": 0.13, "film's_bonds_changed": {"broken": {"Zn–O": 6, "Si–O": 1}, "made": {"Zn–O": 4}}, "neighbours_Å": "O 1.89, O 2.14, O 2.36, Si 2.41, Zn 2.43, Zn 2.44", "guest's_Bader_charge_e": 0.26, "cell's_moment_μB": 1.0, "guest's_Hirshfeld_moment_μB": 0.77, "highest_filled_level": {"over_the_film's_valence_edge_eV": 2.03, "share_on_the_guest": 0.62}, "lowest_empty_level": {"over_the_film's_valence_edge_eV": 3.04, "share_on_the_guest": 0.61}, "atoms_within_3.6_Å_of_the_guest_xyz": "O 1.09 -0.43 -1.48; O 1.89 0.87 0.51; O -0.91 1.52 1.56; Si -1.35 -1.87 -0.69; Zn -1.90 1.30 -0.78; Zn 0.04 -1.47 1.94; Zn -0.24 -0.56 -2.78; Si 1.99 2.34 -0.15; Zn 2.99 -0.37 -0.93; O 0.60 3.12 -0.36; O -1.71 -0.71 2.82; Si -1.38 0.86 2.97; O -0.45 -3.27 -0.81; O -2.62 -2.22 0.24; O -1.75 -1.85 -2.37"}, "cell 2": {"from_its_crystal_eV": 5.64, "charge_correction_in_that_eV": 0.11, "film's_bonds_changed": {"broken": {"Zn–O": 18, "Si–O": 1}, "made": {"Zn–O": 16, "Si–O": 2}}, "neighbours_Å": "O 1.96, O 2.05, O 2.09, O 2.20, Zn 2.50, Zn 2.58", "guest's_Bader_charge_e": 0.79, "cell's_moment_μB": 1.0, "guest's_Hirshfeld_moment_μB": 0.81, "highest_filled_level": {"over_the_film's_valence_edge_eV": 2.68, "share_on_the_guest": 0.68}, "atoms_within_3.6_Å_of_the_guest_xyz": "O 1.84 -0.52 -0.43; O -1.84 0.89 -0.07; O 0.19 0.96 1.85; O 0.01 -0.79 -2.05; Zn -1.64 -1.61 -0.98; Zn -0.55 -2.17 1.29; Si 1.59 -1.42 -1.96; Zn 2.71 1.24 -0.11; Si -1.71 2.49 -0.26; O -0.54 2.69 -1.38; Si -0.72 0.47 3.13; Zn -3.10 0.05 1.10; O -0.73 -3.25 -0.51; Zn 0.91 2.94 1.68; O -2.57 -1.86 1.53; O -0.39 -1.11 3.37"}}}, "0": {"mean_from_its_crystal_eV": {"r²SCAN": 4.24, "r²SCAN+rVV10": 4.17, "PBEsol": 4.16}, "mean_from_the_free_atom_eV": {"r²SCAN": -3.84, "r²SCAN+rVV10": -4.39, "PBEsol": -5.3, "HSE06": -2.98, "DD-PBE0": -2.74}, "r²SCAN_lowest_sites": {"cell 1": {"from_its_crystal_eV": 4.42, "film's_bonds_changed": {"broken": {"Zn–O": 7, "Si–O": 1}, "made": {"Zn–O": 5}}, "neighbours_Å": "O 1.87, O 2.09, O 2.10, Si 2.49, Zn 2.50, Zn 2.52", "guest's_Bader_charge_e": 0.6, "cell's_moment_μB": 2.0, "guest's_Hirshfeld_moment_μB": 1.5, "highest_filled_level": {"over_the_film's_valence_edge_eV": 0.7, "share_on_the_guest": 0.38}, "lowest_empty_level": {"over_the_film's_valence_edge_eV": 2.39, "share_on_the_guest": 0.63}, "atoms_within_3.6_Å_of_the_guest_xyz": "O 0.97 -0.55 -1.50; O -0.80 1.32 1.41; O 1.89 0.82 0.41; Si -1.39 -1.91 -0.78; Zn -1.94 1.29 -0.89; Zn -0.12 -1.75 1.81; Zn -0.21 -0.66 -2.95; Si 1.99 2.29 -0.25; O 0.59 3.04 -0.46; Zn 2.96 -0.41 -1.05; Si -1.36 0.75 2.84; O -1.70 -0.82 2.70; O -0.47 -3.30 -0.91; O -2.63 -2.28 0.17; O -1.75 -1.84 -2.44"}, "cell 2": {"from_its_crystal_eV": 4.07, "film's_bonds_changed": {"broken": {"Zn–O": 18, "Si–O": 1}, "made": {"Zn–O": 14, "Si–O": 2}}, "neighbours_Å": "O 1.96, O 2.06, O 2.08, O 2.19, Zn 2.48, Zn 2.60", "guest's_Bader_charge_e": 0.8, "cell's_moment_μB": 2.0, "guest's_Hirshfeld_moment_μB": 0.87, "atoms_within_3.6_Å_of_the_guest_xyz": "O 1.84 -0.55 -0.37; O -1.83 0.95 -0.05; O 0.25 0.93 1.84; O 0.07 -0.80 -2.04; Zn -1.58 -1.62 -1.02; Zn -0.52 -2.20 1.28; Si 1.64 -1.45 -1.91; Zn 2.73 1.19 -0.08; Si -1.76 2.55 -0.23; O -0.65 2.81 -1.38; Zn -2.98 0.03 1.17; Si -0.61 0.45 3.17; O -0.69 -3.26 -0.51; Zn 0.90 2.88 1.61; O -2.55 -1.92 1.59; O -0.29 -1.13 3.39"}}}, "+1": {"mean_from_its_crystal_eV": {"r²SCAN": 3.26, "r²SCAN+rVV10": 3.19, "PBEsol": 3.24}, "mean_from_the_free_atom_eV": {"r²SCAN": -4.83, "r²SCAN+rVV10": -5.37, "PBEsol": -6.22, "HSE06": -4.51, "DD-PBE0": -4.52}, "r²SCAN_lowest_sites": {"cell 1": {"from_its_crystal_eV": 3.85, "charge_correction_in_that_eV": 0.21, "film's_bonds_changed": {"broken": {"Zn–O": 7}, "made": {"Zn–O": 4}}, "neighbours_Å": "O 2.01, O 2.02, O 2.03, O 2.28, Zn 2.45, Zn 2.51", "guest's_Bader_charge_e": 0.86, "cell's_moment_μB": 1.0, "guest's_Hirshfeld_moment_μB": 0.84, "highest_filled_level": {"over_the_film's_valence_edge_eV": 1.39, "share_on_the_guest": 0.69}, "atoms_within_3.6_Å_of_the_guest_xyz": "O 1.72 0.44 -0.95; O -0.08 -1.34 -1.50; O -0.40 1.57 1.22; O -1.63 -0.63 1.47; Zn -0.14 -2.12 1.23; Zn -1.77 1.18 -1.34; Si -1.27 0.71 2.33; Si 1.98 2.05 -1.08; O 0.58 2.82 -1.22; Si -1.25 -2.52 -1.66; Zn -0.04 -0.84 -3.33; Zn -0.29 3.45 0.44; O -2.38 -2.51 -0.56"}, "cell 2": {"from_its_crystal_eV": 2.67, "charge_correction_in_that_eV": 0.07, "film's_bonds_changed": {"broken": {"Zn–O": 18, "Si–O": 1}, "made": {"Zn–O": 15, "Si–O": 2}}, "neighbours_Å": "O 1.96, O 2.06, O 2.08, O 2.19, Zn 2.48, Zn 2.61", "guest's_Bader_charge_e": 0.82, "cell's_moment_μB": 1.0, "guest's_Hirshfeld_moment_μB": 0.82, "highest_filled_level": {"over_the_film's_valence_edge_eV": 2.21, "share_on_the_guest": 0.68}, "atoms_within_3.6_Å_of_the_guest_xyz": "O 1.84 -0.55 -0.37; O -1.83 0.94 -0.05; O 0.23 0.93 1.84; O 0.07 -0.80 -2.04; Zn -1.57 -1.63 -1.01; Zn -0.53 -2.21 1.28; Si 1.64 -1.45 -1.91; Zn 2.72 1.19 -0.08; Si -1.77 2.54 -0.23; Zn -2.97 0.01 1.17; O -0.67 2.80 -1.39; Si -0.62 0.45 3.17; O -0.69 -3.27 -0.51; Zn 0.89 2.87 1.60; O -2.56 -1.93 1.60; O -0.30 -1.14 3.39"}}}, "+2": {"mean_from_its_crystal_eV": {"r²SCAN": 2.46, "r²SCAN+rVV10": 2.36, "PBEsol": 2.47}, "mean_from_the_free_atom_eV": {"r²SCAN": -5.63, "r²SCAN+rVV10": -6.21, "PBEsol": -6.99, "HSE06": -5.59, "DD-PBE0": -5.75}, "r²SCAN_lowest_sites": {"cell 1": {"from_its_crystal_eV": 3.05, "charge_correction_in_that_eV": 0.65, "film's_bonds_changed": {"broken": {"Zn–O": 17}, "made": {"Zn–O": 15, "Si–O": 1}}, "neighbours_Å": "O 1.91, O 1.97, O 2.03, O 2.18, Zn 2.44", "guest's_Bader_charge_e": 1.24, "cell's_moment_μB": 2.0, "guest's_Hirshfeld_moment_μB": 1.55, "highest_filled_level": {"over_the_film's_valence_edge_eV": 1.14, "share_on_the_guest": 0.69}, "atoms_within_3.6_Å_of_the_guest_xyz": "O -0.14 -0.49 -1.84; O 0.07 0.45 1.92; O 2.00 0.12 0.31; O -2.18 -0.03 -0.11; Zn 0.27 -2.40 0.36; O -1.06 2.58 0.13; Zn -1.09 2.00 2.03; Zn -0.76 -1.05 2.88; Zn 0.87 -2.03 -2.36; Zn -2.33 -1.76 -1.39; Zn 2.01 0.83 2.41; Si -2.95 -0.34 1.32; Zn -1.17 0.62 -3.08; Si 3.32 0.21 -0.61; Zn -2.60 1.94 -0.99; O 0.50 -2.45 2.33; Si 0.24 3.43 -0.38; O -1.33 -3.20 -0.54; O -2.42 -1.72 1.96"}, "cell 2": {"from_its_crystal_eV": 1.87, "charge_correction_in_that_eV": 0.45, "film's_bonds_changed": {"broken": {"Zn–O": 17, "Si–O": 1}, "made": {"Zn–O": 15, "Si–O": 2}}, "neighbours_Å": "O 1.91, O 2.00, O 2.01, O 2.16, Zn 2.53, Zn 3.15", "guest's_Bader_charge_e": 1.15, "cell's_moment_μB": 2.0, "guest's_Hirshfeld_moment_μB": 1.56, "highest_filled_level": {"over_the_film's_valence_edge_eV": 0.89, "share_on_the_guest": 0.68}, "atoms_within_3.6_Å_of_the_guest_xyz": "O 1.78 -0.64 -0.31; O -1.79 0.89 -0.05; O 0.21 0.83 1.82; O 0.03 -0.81 -2.00; Zn -1.59 -1.69 -1.01; Si 1.61 -1.50 -1.92; Zn 2.70 1.15 -0.07; Si -1.78 2.52 -0.23; Zn -0.78 -2.64 1.52; O -0.69 2.82 -1.38; Si -0.65 0.38 3.17; Zn -3.05 0.05 1.18; O -0.69 -3.28 -0.43; Zn 0.89 2.85 1.62; O 2.00 2.95 -0.01; O -1.23 3.15 1.17; O -2.59 -1.92 1.59"}}}, "+3": {"mean_from_its_crystal_eV": {"r²SCAN+rVV10": 2.52, "PBEsol": 2.69}, "mean_from_the_free_atom_eV": {"r²SCAN": -5.43, "r²SCAN+rVV10": -6.04, "PBEsol": -6.77, "HSE06": -5.59, "DD-PBE0": -5.87}, "r²SCAN_lowest_sites": {"cell 1": {"charge_correction_in_that_eV": 1.42, "film's_bonds_changed": {"broken": {"Zn–O": 20}, "made": {"Zn–O": 16, "Si–O": 1}}, "neighbours_Å": "O 1.89, O 1.91, O 1.96, O 2.12, Zn 2.53, O 2.58", "guest's_Bader_charge_e": 1.61, "cell's_moment_μB": 3.0, "guest's_Hirshfeld_moment_μB": 2.16, "highest_filled_level": {"over_the_film's_valence_edge_eV": -0.51, "share_on_the_guest": 0.46}, "lowest_empty_level": {"over_the_film's_valence_edge_eV": 1.24, "share_on_the_guest": 0.66}, "atoms_within_3.6_Å_of_the_guest_xyz": "O -0.05 -0.50 -1.82; O 1.90 0.03 0.18; O 0.07 0.38 1.92; O -2.11 -0.16 -0.09; Zn 0.17 -2.50 0.36; O -1.03 2.37 0.09; Zn -1.11 1.94 2.05; Zn -0.82 -1.10 2.93; Si -2.97 -0.41 1.32; Zn 0.84 -2.09 -2.40; Zn 1.97 0.78 2.53; Zn -1.20 0.56 -3.06; Si 3.30 0.14 -0.68; Si 0.21 3.35 -0.40; O 0.41 -2.49 2.31; Zn -2.48 -1.91 -1.44; Zn -2.67 1.93 -1.02; O 2.07 -2.86 0.25; O 1.51 3.18 0.56; O -1.39 -3.25 -0.53"}, "cell 2": {"from_its_crystal_eV": 2.08, "charge_correction_in_that_eV": 1.05, "film's_bonds_changed": {"broken": {"Zn–O": 18, "Si–O": 2}, "made": {"Zn–O": 13, "Si–O": 2}}, "neighbours_Å": "O 1.83, O 1.97, O 2.02, O 2.05", "guest's_Bader_charge_e": 1.49, "cell's_moment_μB": 3.0, "guest's_Hirshfeld_moment_μB": 2.16, "highest_filled_level": {"over_the_film's_valence_edge_eV": 0.25, "share_on_the_guest": 0.47}, "lowest_empty_level": {"over_the_film's_valence_edge_eV": 1.54, "share_on_the_guest": 0.72}}}}, "+4": {"mean_from_its_crystal_eV": {"r²SCAN": 3.56, "r²SCAN+rVV10": 3.4, "PBEsol": 3.36}, "mean_from_the_free_atom_eV": {"r²SCAN": -4.52, "r²SCAN+rVV10": -5.16, "PBEsol": -6.1, "HSE06": -4.99, "DD-PBE0": -5.29}, "r²SCAN_lowest_sites": {"cell 1": {"charge_correction_in_that_eV": 2.33, "film's_bonds_changed": {"broken": {"Zn–O": 15}, "made": {"Zn–O": 13}}, "neighbours_Å": "O 1.90, O 1.98, O 1.99, O 2.09, O 2.13, O 2.17", "guest's_Bader_charge_e": 1.99, "cell's_moment_μB": 2.0, "guest's_Hirshfeld_moment_μB": 1.39, "highest_filled_level": {"over_the_film's_valence_edge_eV": -0.24, "share_on_the_guest": 0.65}, "lowest_empty_level": {"over_the_film's_valence_edge_eV": 0.83, "share_on_the_guest": 0.6}, "atoms_within_3.6_Å_of_the_guest_xyz": "O 0.68 -1.77 0.09; O -0.27 0.67 -1.84; O 1.77 0.78 -0.46; O -0.61 1.92 0.55; O 0.11 0.09 2.12; O -1.86 -0.98 0.56; Si -0.85 1.43 2.10; Zn -0.31 -2.11 1.84; Zn 2.61 -0.62 -1.45; Zn 1.28 2.23 -1.82; Si -1.64 1.22 -2.58; Si -3.10 -0.16 1.26; Zn 3.09 1.14 0.88; O -2.42 0.97 2.26"}, "cell 2": {"from_its_crystal_eV": 2.93, "charge_correction_in_that_eV": 1.97, "film's_bonds_changed": {"broken": {"Zn–O": 30}, "made": {"Zn–O": 26}}, "neighbours_Å": "O 1.93, O 1.95, O 1.99, O 2.00, O 2.03", "guest's_Bader_charge_e": 1.94, "cell's_moment_μB": 2.0, "guest's_Hirshfeld_moment_μB": 1.45, "highest_filled_level": {"over_the_film's_valence_edge_eV": -0.49, "share_on_the_guest": 0.62}, "lowest_empty_level": {"over_the_film's_valence_edge_eV": 0.75, "share_on_the_guest": 0.65}, "atoms_within_3.6_Å_of_the_guest_xyz": "O 0.74 -1.59 -0.80; O 1.59 0.16 1.12; O -0.22 1.98 -0.08; O -1.85 0.28 0.71; O -1.20 -0.40 -1.59; Si 0.00 -1.32 -2.32; Zn -2.66 -1.12 -0.46; Zn -2.23 2.04 -0.23; Si 3.10 -0.01 0.40; O 2.99 0.62 -1.09; Zn 1.04 0.42 3.07; O 0.98 -0.35 -3.14; Si 0.89 3.19 -0.22; O -0.82 -0.33 3.40; Zn -2.53 -0.11 2.53"}}}}, "doubts": ["Some of these results are doubtful; see the notes after them."], "notes_on_the_results": {"doubts": ["At charge −1 in cell 2, in r²SCAN, r²SCAN+rVV10, PBEsol, HSE06 and DD-PBE0, an electron lies in the film, away from the guest.", "At charge 0 in cell 2, in r²SCAN, r²SCAN+rVV10, PBEsol, HSE06 and DD-PBE0, an electron lies in the film, away from the guest.", "At charge 0 in cell 2, the program questions the state or energy in HSE06 and DD-PBE0 (gap_may_close)."]}, "run_times": ["the guest's starting places, by geometry alone, 2 runs: 7 s each on 4 vCPUs (AMD EPYC 9755).", "relaxations with a learned potential, and not DFT, 24 runs (113 atoms): 5 to 17 s each on one shared H100.", "relaxations at each charge, in r²SCAN at the searches' cutoff, in our DFT code, 2 runs (113 atoms): 390 to 433 s each on one H100.", "relaxations at each charge, in r²SCAN at the searches' cutoff, in our DFT code, 13 runs (113 atoms): 610 to 2,138 s each on 4 vCPUs (AMD EPYC 9755).", "relaxations of the film with the guest taken out, in r²SCAN at the searches' cutoff, in our DFT code, 10 runs (112 atoms): 279 to 1,124 s each on 4 vCPUs (AMD EPYC 9755).", "single points in r²SCAN, with the search for lower states, in our DFT code, 10 runs (112 atoms): 87 to 436 s each on 8 vCPUs (AMD EPYC 9755).", "single points in r²SCAN, then r²SCAN+rVV10, then PBEsol, with the search for lower states, in our DFT code, 14 runs (112 to 113 atoms): 65 to 519 s each on 8 vCPUs (AMD EPYC, AMD EPYC 9755).", "single points in HSE06, then DD-PBE0, with the search for lower states, in our DFT code, 2 runs (112 atoms): 13 to 15 s each on one H200.", "single points in HSE06, then DD-PBE0, with the search for lower states, in our DFT code, 12 runs (113 atoms): 35 to 69 s each on one H100.", "the free atom in r²SCAN, in our DFT code (1 atoms): 30 s on 8 vCPUs (AMD EPYC).", "the free atom in r²SCAN+rVV10, in our DFT code (1 atoms): 38 s on 8 vCPUs (AMD EPYC).", "the free atom in PBEsol, in our DFT code (1 atoms): 22 s on 8 vCPUs (AMD EPYC).", "the free atom in HSE06, in our DFT code (1 atoms): 49 s on 8 vCPUs (AMD EPYC).", "the free atom in DD-PBE0, in our DFT code (1 atoms): 75 s on 8 vCPUs (AMD EPYC 9755).", "the guest's own crystal, relaxed in r²SCAN, in our DFT code (2 atoms): 19 s on 8 vCPUs (AMD EPYC).", "the guest's own crystal, relaxed in r²SCAN+rVV10, in our DFT code (2 atoms): 22 s on 8 vCPUs (AMD EPYC).", "the guest's own crystal, relaxed in PBEsol, in our DFT code (2 atoms): 13 s on 8 vCPUs (AMD EPYC)."]}